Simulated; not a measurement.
{"formula": "HfAu3", "space_group": "Pmmn", "property": "relaxed structure and ground state", "method": {"name": "r²SCAN", "program": "ABINIT 10.8.3", "in_general": "The crystal is relaxed with density functional theory in ABINIT, a plane-wave PAW code, using r²SCAN, a meta-GGA functional, with spin. DFT starts from a learned potential's guess (PET-MAD or PET-OMat) where that lies near the starting structure, and from the starting structure too where the guess goes far. A few collinear magnetic orders are tried wherever a moment survives, and the relaxation keeps the starting symmetry unless such an order lowers it. All this is at 0 K, for perfectly ordered crystals, without zero-point energy, spin–orbit coupling, a Hubbard U or long-range dispersion forces. ABINIT's PAW files are the JTH set, which was made with PBE."}, "structure": {"origin_choice": 2, "cell": {"a": 4.819, "b": 6.062, "c": 4.916}, "sites": [["Hf", "2a", 0.25, 0.25, 0.1609], ["Au", "2b", 0.25, 0.75, 0.1559], ["Au", "4e", 0.25, 0.501, 0.6643]], "relaxed_in": "r²SCAN", "starting_structure": "a calculated one from the Materials Project", "before_relaxation": {"space_group": "Pmmn", "origin_choice": 2, "cell": {"a": 4.835, "b": 6.029, "c": 4.912}, "sites": [["Hf", "2a", 0.25, 0.25, 0.1597], ["Au", "2b", 0.25, 0.75, 0.1541], ["Au", "4e", 0.25, 0.5019, 0.6632]]}}, "values": {"volume_Å3_per_atom": 17.95, "density_g_per_cm3": 17.79, "formation_energy_eV_per_atom": -0.518, "band_gap_eV": 0.0, "magnetic_order": "none"}, "notes_on_the_results": {"notes": ["Relaxed HfAu₃: space group Pmmn, 8 atoms in the primitive cell, 17.95 Å³ per atom, 17.79 g/cm³", "Neighbours: Hf has 12 Au at 2.87 to 3.03 Å [anticuboctahedron]. Au1 has 8 Au (2 at 2.85, 2 at 2.92 and 4 at 2.98 Å) and 4 Hf (2 at 2.87 and 2 at 3.03 Å) [anticuboctahedron]. Au2 has 8 Au at 2.85 to 3.04 Å and 4 Hf (1 at 2.88, 1 at 2.91 and 2 at 2.97 Å) [anticuboctahedron].", "Formation energy: −0.518 eV per atom, from hcp Hf (space group P6_3/mmc) and fcc Au (space group Fm-3m).", "Magnetism: no moments. No lower state came from starting with parallel spins.", "Band gap (r²SCAN): none, so it is a metal. The density of states at the Fermi level, averaged over about 0.1 eV, is 0.40 per eV per atom."]}, "run_times": {"this_calculation": ["ABINIT, r²SCAN single point, 4 runs (8 atoms): from 1.8 min (160 k-points, light settings) to 4.4 min (160 k-points, spin-polarised, light settings) on 16 vCPUs, summing to 12 min.", "The learned potential PET-OMat, finite-difference Hessian to precondition DFT's relaxation, 2 runs (8 atoms): 12 to 14 s each on 4 vCPUs (AMD EPYC).", "ABINIT, r²SCAN relaxation, 2 runs (8 atoms): 5.6 min (336 k-points, 2 steps) and 8.9 min (150 k-points, 4 steps) on 16 vCPUs.", "ABINIT, r²SCAN single point with band energies (8 atoms, 300 k-points, bands at 170 k-points): 4.8 min on 16 vCPUs (AMD EPYC).", "Together these used 8.3 vCPU-hours."]}}